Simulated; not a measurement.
{"material": "amorphous SiO₂/largely crystalline HfO₂ with an oxide layer of 75% Dy and 25% Zr", "family": "dipole layers between amorphous silica and largely crystalline hafnia", "design": {"dopant": "Dy", "codopant": "Zr", "share": 25}, "added_cations_1e14_per_cm2": {"Dy": 5.44, "Zr": 1.81}, "method": "Learned potentials made this structure. NEP89 quenched the two films, and PET-MAD relaxed them, and then, with every mass set to 25 u, melted the middle of the stack at 5000 K, held it at 3200 K for 4.5 ps, cooled it to 1400 K in 9 ps and then to 100 K, and relaxed it. r²SCAN in our DFT code at 500 eV (PAW, Γ point, dipole correction) then relaxed it for up to 12 steps, towards 0.12 eV/Å. Atoms tagged 0 stayed where the potentials put them, and those tagged 2 moved as one body. The undoped stacks' and crystalline oxides' values were calculated beforehand in our DFT code, with the same PAW files. A threshold shift is the vacuum step of a blank, which is the same stack with a layer of HfO₂, less this stack's. The learned potential is poor for open 4f shells, so it melted Y in place of Dy, and only the DFT relaxation tells the two apart. There Dy is trivalent, with its 4f electrons held in the core, so their levels are left out of the gap.", "check_against_measurements": "This method missed its check: for six elements, differences between mean shifts were 0.32 V off, where 0.25 was allowed and predicting no change gives 0.44. That supports a large change's direction, and not its size. The other quantities are unchecked. Measured with Dy alone, in other stacks: about −0.25 V from a 1 nm cap, of which an unknown share reached the interface (Van Elshocht et al., Journal of Vacuum Science and Technology B 27, 209, 2009). No measured shift was compared for Zr.", "limits": "There is no silicon channel, gate metal or fixed charge, and the layer was put at the interface by hand. The potentials have no explicit long-range electrostatics. PET-MAD's energies favour large dipoles more than r²SCAN's do, so it probably exaggerates differences between layers. The slab's free faces can set its gap. The melt's height is fixed by an assumed volume for each oxide, which the added thickness mostly repeats.", "note": "This is one small glass. Its step scatters from glass to glass by 0.6 to 1.2 V, depending on the layer, so only the mean of many is a prediction. A state's shares are as our DFT code divides it among the atoms, and another division would give other shares.", "caution": "Some of these results are doubtful; see the notes after them.", "zero_of_the_shifts": "The blank only adds HfO₂ to HfO₂, which should shift nothing, yet its vacuum step lies 0.26 ± 0.05 V from that of the stack with no layer, for an unknown cause. So the zero of these shifts is unsure by about that much, and those from the blank were mostly more negative than the measured ones.", "threshold_shift_of_all_cells_V": {"mean": -0.361, "standard_error": 0.074, "cells": 127, "mean_from_the_stack_with_no_layer": -0.1}, "r2SCAN": {"vacuum_step_hafnia_less_silica_eV": -0.619, "slab_gap_eV": 3.629, "highest_filled_state_shares": {"O": 0.93, "Si": 0.0, "Hf": 0.02, "Dy": 0.04, "Zr": 0.01}, "lowest_empty_state_shares": {"O": 0.57, "Si": 0.41, "Hf": 0.0, "Dy": 0.02, "Zr": 0.0}, "threshold_shift_V": -0.297, "largest_force_left_eV_per_angstrom": 0.063, "dopants": {"Dy": {"effective_coordination_number": 4.89, "oxygen_bond_angstrom": 2.239, "share_of_its_oxygens_on_Si": 0.7, "share_of_its_oxygens_on_Hf": 0.44}, "Zr": {"effective_coordination_number": 5.35, "oxygen_bond_angstrom": 2.076, "share_of_its_oxygens_on_Si": 0.0, "share_of_its_oxygens_on_Hf": 0.92}}, "Si_O_Si_bridges": 38, "oxygens_on_one_Si": 19, "O_O_bonds": 0}, "structure_from_the_learned_potentials": {"cell_angstrom": [10.5, 10.5, 30.0], "elements": "O O O O O O O O O O Si O O Si O Si O Si Si Si O O Si O Si Si O O O O O O O O O Si Si Si Si O O O O Si Si Si Si O O O O O O Si O Si Si Si O Si Si O O O Si O O O O O O O O O Hf O O Hf O O O O Hf Hf O Hf Hf O O O O O O O Hf Hf Hf O O O Hf O O O O Hf O O O O O Hf Hf O O O O Hf O O O Hf Hf O O Hf Hf O O O Hf O Hf O O Hf Hf O Hf O Hf O O O Dy O O Zr O O Dy Dy O Dy O O O Zr O O Dy O Dy O O", "tags": "111111010110011001101100110001111110100000001100101011010100010101000000212212122222111121121111122112211112221212222211212122112222211111212211111111111111111111111", "positions_angstrom": [[1.914, 4.679, 11.754], [4.201, 8.083, 14.695], [9.556, 10.331, 11.216], [1.36, 0.505, 10.193], [2.946, 6.642, 12.854], [3.451, 9.252, 12.586], [4.453, 9.65, 7.085], [0.051, 1.213, 13.338], [8.537, 1.467, 6.636], [9.644, 5.903, 11.622], [3.35, 5.335, 11.909], [7.376, 3.233, 5.324], [0.946, 4.693, 7.325], [5.09, 3.836, 14.124], [5.607, 0.22, 10.902], [6.876, 3.673, 9.247], [5.668, 2.308, 6.848], [6.889, 1.304, 13.696], [1.231, 2.103, 10.593], [7.638, 4.477, 6.364], [7.611, 4.649, 10.338], [6.997, 2.128, 9.704], [7.037, 1.801, 6.109], [3.736, 7.984, 9.144], [1.39, 2.14, 13.527], [10.426, 10.294, 9.837], [4.227, 7.091, 6.737], [0.634, 2.072, 6.917], [2.06, 8.692, 7.219], [1.247, 10.132, 15.885], [4.453, 4.515, 12.787], [3.97, 5.774, 10.5], [7.995, 1.55, 12.504], [10.199, 2.409, 11.123], [1.391, 8.156, 14.04], [10.15, 5.696, 7.349], [9.505, 1.235, 12.089], [1.544, 3.213, 7.655], [5.978, 0.838, 9.496], [6.539, 0.26, 5.732], [0.088, 8.867, 9.051], [5.784, 6.479, 8.714], [7.687, 3.846, 7.862], [4.573, 2.698, 7.974], [2.723, 6.894, 18.292], [4.841, 7.035, 9.948], [0.469, 8.68, 7.469], [9.09, 5.178, 6.224], [5.704, 7.598, 11.167], [5.279, 3.87, 8.889], [9.289, 9.391, 16.217], [10.352, 9.984, 6.693], [2.167, 2.089, 11.991], [2.315, 0.795, 15.989], [9.738, 0.863, 8.824], [2.96, 8.12, 13.612], [5.798, 6.813, 7.107], [8.991, 5.447, 10.312], [4.536, 1.378, 8.93], [9.944, 0.983, 7.223], [3.575, 8.362, 7.555], [5.579, 2.334, 13.479], [6.461, 5.6, 6.278], [6.382, 4.462, 14.827], [6.073, 9.755, 6.948], [6.068, 10.414, 13.534], [9.519, 5.755, 8.842], [6.605, 8.215, 6.796], [3.15, 3.108, 7.314], [6.627, 10.364, 8.364], [1.504, 2.949, 9.242], [10.481, 7.232, 6.952], [4.626, 1.338, 22.859], [2.86, 7.916, 21.139], [1.123, 8.059, 24.249], [1.121, 9.313, 22.666], [2.537, 1.332, 14.399], [6.372, 5.475, 23.148], [3.624, 0.22, 16.771], [1.126, 6.588, 22.861], [6.372, 4.1, 24.619], [8.12, 9.315, 22.666], [9.873, 5.476, 23.149], [4.625, 2.808, 24.25], [2.938, 5.441, 17.69], [1.198, 8.867, 20.608], [2.894, 0.866, 18.84], [8.036, 7.783, 18.838], [8.123, 6.591, 22.859], [8.069, 0.132, 19.032], [6.579, 2.711, 20.507], [1.126, 4.062, 22.669], [6.341, 5.258, 21.043], [1.378, 7.168, 19.213], [4.728, 3.918, 20.497], [0.986, 3.983, 20.391], [4.457, 8.925, 20.642], [2.875, 1.66, 24.676], [2.873, 4.101, 24.627], [7.669, 1.459, 15.063], [8.116, 4.025, 20.596], [9.868, 1.662, 24.676], [2.875, 6.912, 24.677], [8.062, 5.224, 18.977], [9.637, 2.744, 20.411], [0.696, 8.202, 15.987], [2.872, 4.694, 20.837], [6.372, 9.352, 24.624], [8.124, 1.343, 22.85], [4.623, 6.59, 22.857], [4.69, 10.138, 18.953], [9.871, 0.225, 23.15], [9.82, 6.474, 19.034], [6.372, 6.909, 24.676], [9.873, 6.911, 24.675], [4.629, 9.314, 22.664], [4.62, 4.063, 22.668], [2.873, 0.226, 23.149], [4.056, 3.668, 15.39], [9.799, 7.058, 17.094], [1.122, 1.338, 22.866], [6.36, 6.515, 19.146], [4.625, 8.059, 24.248], [9.877, 5.265, 20.994], [2.873, 9.352, 24.618], [8.123, 2.809, 24.245], [8.141, 0.548, 16.755], [6.386, 10.45, 21.041], [8.123, 4.067, 22.663], [6.378, 1.658, 24.673], [8.122, 8.06, 24.25], [9.872, 4.103, 24.62], [6.375, 0.223, 23.148], [0.451, 4.716, 18.61], [4.311, 2.225, 19.419], [8.097, 9.121, 20.474], [6.155, 1.118, 19.339], [5.287, 4.775, 18.81], [1.123, 2.811, 24.253], [6.274, 7.952, 20.603], [2.874, 5.473, 23.153], [9.868, 9.353, 24.621], [9.865, 10.408, 21.003], [9.636, 1.604, 17.509], [5.993, 8.261, 13.217], [1.06, 3.561, 14.186], [4.186, 7.485, 18.889], [7.895, 7.848, 16.416], [2.434, 7.97, 17.059], [6.637, 1.976, 17.58], [4.188, 0.697, 12.393], [1.629, 4.265, 16.512], [1.522, 2.172, 19.697], [4.652, 8.728, 16.862], [9.855, 7.934, 20.534], [2.929, 10.484, 20.886], [0.936, 6.039, 15.411], [10.193, 1.121, 19.31], [7.537, 7.602, 14.519], [6.697, 9.515, 16.729], [5.749, 3.944, 16.846], [6.185, 6.808, 17.139], [0.77, 5.71, 13.302], [1.19, 10.134, 18.958], [2.005, 2.012, 17.042]]}, "structure_after_r2SCAN": {"cell_angstrom": [10.5, 10.5, 30.0], "elements": "O O O O O O O O O O Si O O Si O Si O Si Si Si O O Si O Si Si O O O O O O O O O Si Si Si Si O O O O Si Si Si Si O O O O O O Si O Si Si Si O Si Si O O O Si O O O O O O O O O Hf O O Hf O O O O Hf Hf O Hf Hf O O O O O O O Hf Hf Hf O O O Hf O O O O Hf O O O O O Hf Hf O O O O Hf O O O Hf Hf O O Hf Hf O O O Hf O Hf O O Hf Hf O Hf O Hf O O O Dy O O Zr O O Dy Dy O Dy O O O Zr O O Dy O Dy O O", "tags": "111111010110011001101100110001111110100000001100101011010100010101000000212212122222111121121111122112211112221212222211212122112222211111212211111111111111111111111", "positions_angstrom": [[1.805, 4.489, 11.563], [3.985, 7.898, 14.583], [9.585, 10.246, 11.179], [1.373, 0.519, 10.143], [2.867, 6.399, 12.757], [3.248, 9.04, 12.444], [4.453, 9.65, 7.085], [-0.016, 1.112, 13.302], [8.537, 1.467, 6.636], [9.612, 5.925, 11.602], [3.243, 5.145, 11.74], [7.376, 3.233, 5.324], [0.946, 4.693, 7.325], [5.025, 3.599, 13.876], [5.593, 0.132, 10.844], [6.876, 3.673, 9.247], [5.668, 2.308, 6.848], [6.755, 1.088, 13.503], [1.212, 2.118, 10.588], [7.638, 4.477, 6.364], [7.595, 4.655, 10.332], [6.991, 2.127, 9.704], [7.037, 1.801, 6.109], [3.736, 7.984, 9.144], [1.35, 2.0, 13.465], [10.449, 10.29, 9.815], [4.227, 7.091, 6.737], [0.634, 2.072, 6.917], [2.06, 8.692, 7.219], [1.039, 9.848, 15.612], [4.358, 4.289, 12.554], [3.847, 5.699, 10.361], [7.926, 1.365, 12.389], [10.163, 2.345, 11.112], [1.207, 7.838, 13.858], [10.15, 5.696, 7.349], [9.465, 1.14, 12.043], [1.544, 3.213, 7.655], [5.978, 0.838, 9.496], [6.539, 0.26, 5.732], [0.088, 8.867, 9.051], [5.784, 6.479, 8.714], [7.687, 3.846, 7.862], [4.573, 2.698, 7.974], [2.404, 6.579, 18.09], [4.774, 6.961, 9.922], [0.469, 8.68, 7.469], [9.09, 5.178, 6.224], [5.611, 7.458, 11.173], [5.279, 3.87, 8.889], [9.039, 9.144, 16.06], [10.352, 9.984, 6.693], [2.148, 1.991, 11.968], [2.086, 0.517, 15.813], [9.738, 0.863, 8.824], [2.783, 7.898, 13.464], [5.798, 6.813, 7.107], [8.961, 5.466, 10.3], [4.536, 1.378, 8.93], [9.944, 0.983, 7.223], [3.575, 8.362, 7.555], [5.48, 2.114, 13.195], [6.461, 5.6, 6.278], [6.312, 4.24, 14.572], [6.073, 9.755, 6.948], [5.933, 10.191, 13.399], [9.519, 5.755, 8.842], [6.605, 8.215, 6.796], [3.15, 3.108, 7.314], [6.627, 10.364, 8.364], [1.504, 2.949, 9.242], [10.481, 7.232, 6.952], [4.296, 1.008, 22.628], [2.536, 7.592, 20.924], [0.794, 7.729, 24.018], [0.792, 8.983, 22.434], [2.445, 1.099, 14.286], [6.043, 5.144, 22.917], [3.353, -0.068, 16.638], [0.796, 6.258, 22.63], [6.042, 3.77, 24.388], [7.79, 8.985, 22.435], [9.544, 5.146, 22.917], [4.296, 2.477, 24.019], [2.591, 5.125, 17.486], [0.885, 8.546, 20.389], [2.578, 0.552, 18.642], [7.717, 7.459, 18.659], [7.793, 6.26, 22.627], [7.762, -0.183, 18.809], [6.26, 2.396, 20.278], [0.797, 3.732, 22.438], [6.019, 4.939, 20.804], [1.061, 6.843, 19.012], [4.408, 3.603, 20.247], [0.665, 3.654, 20.196], [4.141, 8.583, 20.43], [2.546, 1.33, 24.445], [2.543, 3.771, 24.396], [7.464, 1.276, 14.906], [7.793, 3.695, 20.37], [9.539, 1.331, 24.445], [2.546, 6.581, 24.445], [7.742, 4.894, 18.739], [9.316, 2.425, 20.211], [0.423, 7.938, 15.81], [2.548, 4.368, 20.602], [6.043, 9.021, 24.393], [7.794, 1.013, 22.619], [4.294, 6.26, 22.626], [4.388, 9.802, 18.757], [9.541, -0.105, 22.918], [9.496, 6.168, 18.869], [6.042, 6.579, 24.444], [9.544, 6.581, 24.443], [4.3, 8.984, 22.432], [4.291, 3.732, 22.436], [2.543, -0.105, 22.917], [4.029, 3.347, 15.139], [9.526, 6.82, 16.963], [0.793, 1.008, 22.634], [6.038, 6.187, 18.94], [4.295, 7.729, 24.017], [9.543, 4.948, 20.769], [2.544, 9.022, 24.386], [7.794, 2.479, 24.014], [7.862, 0.278, 16.563], [6.074, 10.129, 20.811], [7.794, 3.737, 22.432], [6.048, 1.328, 24.442], [7.793, 7.73, 24.018], [9.542, 3.773, 24.389], [6.046, -0.108, 22.917], [0.1, 4.391, 18.415], [3.991, 1.888, 19.234], [7.775, 8.812, 20.264], [5.837, 0.802, 19.121], [4.969, 4.448, 18.557], [0.794, 2.481, 24.022], [5.954, 7.624, 20.398], [2.545, 5.143, 22.922], [9.539, 9.022, 24.39], [9.532, 10.086, 20.782], [9.344, 1.351, 17.322], [5.842, 8.029, 13.223], [1.018, 3.419, 14.104], [3.874, 7.139, 18.696], [7.65, 7.579, 16.294], [2.148, 7.687, 16.885], [6.351, 1.674, 17.382], [4.049, 0.468, 12.24], [1.161, 3.996, 16.44], [1.2, 1.864, 19.486], [4.384, 8.439, 16.742], [9.536, 7.62, 20.349], [2.594, 10.148, 20.661], [0.62, 5.82, 15.311], [9.877, 0.807, 19.109], [7.431, 7.317, 14.387], [6.421, 9.238, 16.508], [5.625, 3.672, 16.59], [5.904, 6.527, 16.934], [0.687, 5.542, 13.195], [0.866, 9.819, 18.735], [1.712, 1.724, 16.848]]}, "notes_on_the_results": {"known_limit": "Where our DFT code holds a lanthanide's 4f shell in the core, it uses pslibrary's PAW files with an added f projector. That projector was set by agreement with VASP, so a repeat in VASP isn't wholly independent. "}, "run_times": ["melt and quench of 2 cells with the learned potential PET-MAD, 64 runs (165 atoms): 3,005 to 5,240 s each on 4 vCPUs (AMD EPYC).", "r²SCAN relaxation in our DFT code, 128 runs (165 atoms): 149 to 958 s each on 16 vCPUs (AMD EPYC, Intel Xeon).", "HSE06 single point in our DFT code, 4 runs (165 atoms): 611 to 1,019 s each on 16 vCPUs (AMD EPYC, Intel Xeon)."]}